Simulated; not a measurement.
{"formula": "Y2Co2In2C", "space_group": "C2/m", "property": "relaxed structure and formation energy", "method": {"name": "r²SCAN", "program": "dft", "known_error": "On magnetic metals in our tests, it missed measured formation enthalpies by 0.08 eV per atom and volumes by 2% on average. Its competing phases and elements may have used any of our builds. Put on one zero, their energies agreed within 0.13 meV per atom in nine of ten, but about one magnetic run in fifty ended in another state."}, "notes": ["A learned potential took the relaxation's first steps, and DFT finished it. No distortion of lower symmetry was looked for, except any that an order of spins or orbitals brings, so the crystal may be unstable against one.", "The hull is built from a list of measured and predicted phases of these elements, in the same method. Most of those were relaxed by a learned potential and then loosely by DFT, which in a few left the potential's cell as it was.", "In our tests the cohesive energies of 22 transition metals missed by 0.4 eV per atom on average, and a compound carries its elements' errors in proportion.", "The states at the Fermi level are averaged over about 0.1 eV.", "Our list of phases has no other structure of this formula, so none was compared.", "r²SCAN puts the magnetic metals Cr, Fe and Co too low in energy beside many of their compounds, so one that has been made can seem unstable, most of all where that element is among its competing phases. In our tests, the formation energies of CoSb, Co₂P, Zr₂Co, HfCo₂, FeGe, FeSi and Cr₃Si lay about 0.1 to 0.2 eV per atom above measured ones, but those of Pt's alloys with Cr or Fe (CrPt₃, FePt, FePt₃ and Fe₃Pt) lay about as far below.", "r²SCAN can give a metal moments that are too large, or that the real one lacks, and can choose the wrong order."], "caution": "Some of these results are doubtful; see the notes after them.", "values": {"formation_energy_eV_per_atom": -0.319, "energy_above_hull_meV_per_atom": 114, "cohesive_energy_eV_per_atom": 4.62, "band_gap_eV": 0.0, "states_at_fermi_level_per_eV_per_atom": 0.46, "unenhanced_sommerfeld_coefficient_mJ_per_K2_per_mol_of_atoms": 1.09, "density_g_per_cm3": 6.72, "volume_Å3_per_atom": 18.96, "magnetic_order": "antiferromagnetic", "kind_of_order_is_decided_in_this_method": true, "net_moment_μB_per_formula_unit": 0.0, "dimensions_of_bonding": 3, "is_polar": false, "nearest_neighbours_Å": {"Co–C": 1.76, "Co–In": 2.54, "Y–C": 2.6}, "neighbours": {"Y": "2 C at 2.60 Å (100° apart), 2 Co at 2.96 Å, 5 In (1 at 3.19, 2 at 3.24 and 2 at 3.28 Å) and 1 Y at 3.34 Å [2 more Co at 3.32 Å]", "Co": "1 C at 1.76 Å, 3 In (2 at 2.54 and 1 at 2.63 Å) and 2 Y at 2.96 Å", "In": "3 Co (2 at 2.54 and 1 at 2.63 Å), 1 In at 2.97 Å and 5 Y (1 at 3.19, 2 at 3.24 and 2 at 3.28 Å)", "C": "2 Co at 1.76 Å (180° apart) and 4 Y at 2.60 Å [CCo₂Y₄ octahedron, angles 80 to 100°]"}, "shortest_distances_of_other_pairs_Å": {"Co–Co": 3.14}, "lowest_mixture_of_other_formulas": [{"formula": "Y3In5", "space_group": "Pnma", "share_of_atoms": 0.421, "formation_energy_eV_per_atom": -0.621, "structure_is_from": "the Materials Project"}, {"formula": "YCoC2", "space_group": "Cc", "share_of_atoms": 0.241, "formation_energy_eV_per_atom": -0.387, "structure_is_by_analogy": true}, {"formula": "Co", "share_of_atoms": 0.226}, {"formula": "Y3InC", "space_group": "Pm-3m", "share_of_atoms": 0.113, "formation_energy_eV_per_atom": -0.691, "structure_is_from": "the Materials Project"}], "energy_above_that_mixture_meV_per_atom": 114}, "structure": {"cell": {"a": 11.47, "b": 3.984, "c": 7.389, "beta": 128.19}, "sites": [["Y", "4i", 0.4542, 0, 0.7369], ["Co", "4i", 0.1769, 0, 0.0679], ["In", "4i", 0.1609, 0, 0.6977], ["C", "2a", 0, 0, 0]], "relaxed_in": "r²SCAN", "before_relaxation": {"source": "a calculated one from the Alexandria database", "space_group": "C2/m", "cell": {"a": 11.379, "b": 3.854, "c": 7.525, "beta": 126.16}, "sites": [["Y", "4i", 0.4537, 0, 0.7425], ["Co", "4i", 0.1744, 0, 0.0527], ["In", "4i", 0.1603, 0, 0.6898], ["C", "2a", 0, 0, 0]]}}, "notes_on_the_results": {"notes": ["The formation energy is relative to hcp Y (ferromagnetic in r²SCAN, unlike the real metal; the moments lower that metal by about 40 meV per Y atom), ferromagnetic fcc Co (lower in r²SCAN than its usual form), tetragonal In and graphite.", "In its magnetic order, a distortion strains the crystal by up to 0.5% and shifts atoms by up to 0.03 Å, which is averaged out in the structure that is given."]}, "run_times": {"relaxation_and_ground_state": ["The learned potential PET-OMat, first guess at the structure, which DFT may not use (7 atoms): 10 s on 4 vCPUs (Intel Xeon).", "r²SCAN single point, 4 runs (7 atoms): from 13 s (72 k-points, spin-polarised) to 19 s (480 k-points, light settings) on 4 vCPUs (AMD EPYC), summing to 60 s.", "r²SCAN single point, 25 runs: from 9 s (7 atoms, 756 k-points) to 94 s (28 atoms, 240 k-points, spin-polarised) on 16 vCPUs (AMD EPYC), summing to 12 min.", "r²SCAN relaxation, 5 runs: from 9 s (7 atoms, 288 k-points, 7 steps) to 68 s (14 atoms, 168 k-points, spin-polarised, 6 steps) on 16 vCPUs (AMD EPYC), summing to 3.5 min.", "r²SCAN single point with band energies (14 atoms, 480 k-points, bands at 480 k-points, spin-polarised): 2.1 min on 16 vCPUs (AMD EPYC).", "Together these used 4.8 vCPU-hours."]}}